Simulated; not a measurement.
{"formula": "Sc4Pt3Ga", "space_group": "R-3m", "property": "optical response and colour of a metal", "method": {"name": "r²SCAN", "program": "dft", "known_error": "In our tests on 21 metals, its reflectance near 633 nm missed the measured one by 4 percentage points in the median, but by 19 to 28 in copper, TiN and AuAl₂, and in an earlier test by 38 in VN."}, "notes": ["The spectrum is that of independent particles, without local fields or spin–orbit coupling. The free electrons' damping isn't calculated, but taken as 0.1 eV. The transitions between bands are smeared by 0.1 eV, and their lifetimes, which would smooth peaks and dips, are left out.", "A reflectance is a flat surface's at normal incidence, and the colour is that of its mirror reflection in daylight. They and ε are means over polarisations. The film is free-standing and has that mean ε, and the sunlight is AM1.5G. The sphere is far smaller than the wavelength, and a value for a range is a mean over photon energy. The dip is the lowest clear local minimum from 390 to 750 nm, and its place is only rough.", "The lowest plasmon is taken as the first energy at which ε₁ rises through zero with an ε₂ under 2, or under 5 if that zero is sharp. The strongest peak of energy loss can lie far higher. Over 8 eV ε₁ often grazes zero, so the plasmon can be many eV wide, and another zero could have counted. Its energy hasn't been tested against measurement."], "values": {"unscreened_plasma_energy_of_free_electrons_eV": 4.56, "least_unscreened_plasma_energy_over_polarisations_eV": 3.75, "polarisation_of_plasmon_and_onset": "across c", "lowest_plasmon_eV": 13.03, "interband_onset_eV": null, "reflectance_percent": {"450 nm": 28, "550 nm": 39, "633 nm": 52, "650 nm": 55}, "permittivity_at_633_nm": {"ε1": -3.8, "ε2": 7.7}, "dip_in_reflectance": {"wavelength_nm": 440, "reflectance_percent": 28}, "interband_ε2": {"0.5 eV": 91, "0.75 eV": 44, "1 eV": 28, "1.25 eV": 16, "1.5 eV": 11, "2 eV": 7.3, "3 eV": 7.3, "5 eV": 14}, "plasmonic_quality_−ε1/ε2_at_633_nm": 0.49, "colour_CIELAB": {"L*": 69, "a*": 7, "b*": 15, "C*": 16}, "sunlight_absorbed_by_an_opaque_piece_percent": 40, "daylight_through_a_10_nm_film_percent": 50, "width_of_hyperbolic_range_eV": 0.0, "absorption_of_a_small_sphere_in_water_um2_per_um3": {"400 to 700 nm": 24, "700 to 1350 nm": 6.3}, "mean_interband_ε2_from_800_to_2500_nm": 32}, "structure": {"cell": {"a": 4.662, "c": 22.96}, "sites": [["Sc", "6c", 0, 0, 0.1216], ["Sc", "6c", 0, 0, 0.3726], ["Pt", "3a", 0, 0, 0], ["Pt", "6c", 0, 0, 0.2423], ["Ga", "3b", 0, 0, 0.5]], "relaxed_in": "r²SCAN", "starting_structure": "a calculated one from the Alexandria database"}, "ground_state": {"method": "r²SCAN", "program": "dft", "energy_above_hull_meV_per_atom": 28, "magnetic_order": "none"}, "notes_on_the_results": {"notes": ["The free electrons' plasma energy is 4.56 eV (4.9 across c and 3.8 along c). The plasmon is given for light polarised across c, where the crystal conducts best. That polarisation's ε₁ first rises through zero at 2.34 eV, but with an ε₂ of 6.0 that is too damped to count as a plasmon. The lowest zero that is sharp, or has little loss, is the plasmon at 13.03 eV.", "Up to 8 eV, the mean ε₂ of the transitions between bands has a local peak of 16 at 4.7 eV. For light polarised across c, the ε₂ of the transitions between bands is already over 1 at 0.3 eV, the lowest energy that is looked at, so no onset is given. A clear window, in which it stays under 1 just above the plasmon, is looked for only where the plasmon lies under 5 eV.", "Between 0.5 and 5 eV, a small sphere of it in water absorbs with its most prominent peak at 2.03 eV, where its cross-section for each volume is 30 μm² per μm³ and ε is −2.8 + 6.2i for the polarisation that absorbs most. By 5 eV that cross-section has risen further, to 39. The sphere's plasmon needs ε₁ near −3.5 and a small ε₂.", "From 4.71 eV to 4.81 eV, ε₁ is negative for one polarisation and positive for another. But to count as hyperbolic it has to be larger in size than ε₂ in both, and no such range is 0.05 eV wide. Within that stretch it comes nearest at 4.76 eV, where ε is 1.2 + 16i across c and −1.0 + 16i along c."]}, "run_times": {"this_property": ["r²SCAN single point with independent-particle optics (8 atoms, 500 k-points, 135 bands, k·p interpolation between the k-points): 1.8 min on 4 vCPUs (AMD EPYC)."]}}